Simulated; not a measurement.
{"formula": "AlNbO4", "space_group": "C2/m", "property": "point defect", "of": {"defect": "Al on Nb's site"}, "method": {"name": "r²SCAN supercell at one k-point, searched from several starting structures in PBEsol, corrected for its size, and set against HSE06's band edges", "program": "VASP 6.6.1, with our DFT code for the band edges and the permittivity, and pydefect 0.10.1 for the correction"}, "notes": ["Charges from +2 to −2 were calculated, in a supercell of 96 atoms whose images lie 10.0 Å apart. There, at one mean-value k-point, away from Γ, VASP relaxed 16 defect structures with PBEsol, and then, with r²SCAN, the best at each charge that the defect held. A relaxation stops, often at its first step in the second functional, once it is predicted to gain under 4 meV more in the first or 8 meV in the second, and that gain is counted. One that runs out of steps may have up to 50 meV left. The size correction (after Kumagai and Oba) uses a static permittivity of 8.0 to 14.4 by axis.", "Each charge's spin was chosen at a k-point that splits degenerate levels, and in PBEsol unless another came close there, so a higher one may be the true one. Only the nearest neighbours are listed, so longer bonds may be left out.", "The remaining notes are on the crystal's structure and ground state.", "A crystal with this formula and space group has been made, but this one began from another, predicted structure, and needn't have the same arrangement of atoms.", "In a wide-gap oxide of Ti, V, Nb, Ta, Mo or W, the gap in r²SCAN is typically 0 to 15% below the measured edge of absorption, by our tests."], "caution": "Some of these results are doubtful; see the notes after them.", "structure": {"cell": {"a": 11.828, "b": 3.769, "c": 6.611, "beta": 105.91}, "sites": [["Al", "4i", 0.0994, 0, 0.1814], ["Nb", "4i", 0.1905, 0, 0.7521], ["O", "4i", 0.0624, 0, 0.8778], ["O", "4i", 0.1291, 0, 0.4748], ["O", "4i", 0.2659, 0, 0.1721], ["O", "4i", 0.3651, 0, 0.8056]], "relaxed_in": "r²SCAN", "starting_structure": "a calculated one from the Materials Project"}, "values": {"stable_charges": null, "transition_levels": null}, "ground_state": {"method": "r²SCAN", "program": "our DFT code", "energy_above_hull_meV_per_atom": 51, "magnetic_order": "none"}, "notes_on_the_results": {"notes": ["The band edges are HSE06's, by our DFT code, 4.7 eV apart. Aligned by the mean electrostatic potential, HSE06's valence-band top lies 0.77 eV below r²SCAN's, and its conduction-band bottom 0.38 eV above r²SCAN's, whose gap is 3.52 eV with the supercell's settings. Unless it is said below, a deep level stays put while those edges move, so its depth changes by that edge's shift.", "The defect's levels aren't settled, since at a charge of +2 and +1 a run didn't finish or didn't settle.", "The study goes on without counting those runs of the defect, so none of the numbers below is settled. That leaves no calculated state at a charge of +1, though one there may be stable. It may lie far lower, so any formation energy below may be far too high, and any charge beyond those that were calculated is a guess. As the Fermi level rises through the gap, the defect's charge goes from 0 to −1, then −2. (0/−1) lies 1.31 eV above the valence-band top and 3.37 eV below the conduction-band bottom. (−1/−2) lies 2.50 eV above the valence-band top and 2.17 eV below the conduction-band bottom.", "At a charge of −2, it has 5 O at 1.71 to 1.95 Å, where Nb had 5 O at 1.78 to 2.00 Å. At a charge of −1, with one unpaired electron and 69% of the atoms' spin on one O, it has 5 O at 1.83 to 1.89 Å, where Nb had 5 O at 1.78 to 2.00 Å. At a charge of 0, with two unpaired electrons and 51% of the atoms' spin on two O, it has 5 O at 1.82 to 1.93 Å, where Nb had 5 O at 1.78 to 2.00 Å.", "Formation energy, not settled: 1.81 eV with the Fermi level in mid-gap (2.84 eV at the valence-band top and −2.70 eV at the conduction-band bottom), under the conditions of growth that favour the defect most, with chemical potentials, counted from the elements at 0 K, of −6.62 eV for Al and −7.36 eV for Nb, in equilibrium with O₂ gas at 1000 K and 1 bar, solid Al₂O₃ from the Materials Project and solid Nb₂O₅ from the Materials Project. Under the conditions that favour it least, it costs 2.10 eV more. Where the energy is below zero, the defect would form until it had moved the Fermi level. These energies put the crystal 24 meV per atom above its competing phases of other formulas, which is within the functional's error, so it is taken as level with them, which narrows the chemical potentials' range or fixes them.", "At a charge of −2 the defect can capture a hole from the valence-band top, which frees 2.50 eV. Its luminescence isn't settled, since its levels aren't, so these numbers are only for information. The atoms then move, by 1.6 amu^½ Å in mass-weighted distance, and give 0.95 eV to phonons, so the emission peaks at 1.54 eV. Of that relaxation, 0.33 eV is the correction for the cell's size, mostly for the ions' polarisation beyond it. The motion and its forces are only those within the cell. By the forces that set off that motion, the phonons' mean energy is 54 meV, and so the Huang–Rhys factor is 18. That makes the band 0.54 eV wide at half its height in the cold, and 0.61 eV at 300 K. The two states' parabolas cross 0.62 eV up, which is the classical barrier to capture without light. Any error in HSE06's gap passes into these energies.", "At a charge of +2 at least one starting structure didn't settle, or rearranged the whole cell, and is left out.", "The remaining notes are on the crystal's structure and ground state.", "The crystal lies 51 meV per atom above another structure of this formula, one from the Materials Project in space group C2/m too but with its atoms arranged differently."], "on_the_method": {"known_error": "This sort of defect wasn't checked systematically, but donors' levels deeper than 0.1 eV were 0.4 eV from measured ones on average, and anion vacancies' 0.6 eV; formation energies were 0.5 eV off for Schottky and Frenkel pairs, nearly all in halides, and a like calculation of neutral oxygen vacancies was 0.8 eV off."}}, "run_times": {"this_property": ["Our DFT code, r²SCAN single point (12 atoms, 72 k-points): 9 s on 4 vCPUs (AMD EPYC).", "Our DFT code, HSE06 single point with band energies (12 atoms, 36 k-points, bands at 4 k-points): 29 s on 16 vCPUs (AMD EPYC).", "Our DFT code, r²SCAN single point with band energies (12 atoms, 128 k-points, bands at 4 k-points): 12 s on 4 vCPUs (AMD EPYC).", "Our DFT code, r²SCAN DFPT Γ-point phonons, permittivity and Born charges with their ground state (12 atoms, 72 k-points, further k-points of its own for the field's response): 18 s on 16 vCPUs (AMD EPYC).", "pydefect, finite-size charge corrections, 15 runs: 2 to 3 s each on 4 vCPUs (AMD EPYC), summing to 38 s.", "Its runs, timed or not, include those on the perfect crystal, and any on an element, but not those behind its hull of competing phases."]}}